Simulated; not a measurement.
{"formula": "Dy2O3", "space_group": "Ia-3", "property": "point defect", "of": {"defect": "Ca on Dy's site", "site": ["Dy", "8a", 0, 0, 0]}, "method": {"name": "HSE06 supercell at one k-point, with the atoms relaxed from where r²SCAN left them after a search in PBEsol, and corrected for its size, with r²SCAN's changes of energy in a larger supercell of 160 atoms", "program": "VASP 6.6.1, with our DFT code for the band gap and the permittivities, and pydefect 0.10.1 for the correction", "known_error": "Only two deep acceptors' levels were checked, which were 0.06 and 0.13 eV deeper than measured; it binds localised holes less deeply than our study in r²SCAN, by up to 2 eV in the widest gaps; those tests had no larger supercell and no relaxation in the hybrid."}, "notes": ["This Ca has no valence electron left to give once the defect's charge is −1, so at +1 the further holes are on the host's atoms, some of which may have formed a new bond. Only the nearest neighbours are listed, so longer bonds may be left out. An element's sites are numbered in the order in which the structure lists them.", "The remaining notes are on the crystal's structure and ground state.", "Dy is calculated as trivalent, with its 4f electrons held in the core, so their moment and levels are left out. Its PAW file is pslibrary's, regenerated with an added f projector that was set by agreement with VASP.", "The gap in r²SCAN is usually too narrow, but the 4f levels that are left out, above all Pr's and Tb's, can really lie inside a wide gap, and make the real one narrower still."], "caution": "Some of these results are doubtful; see the notes after them.", "values": {"host_band_gap_eV": 5.48, "stable_charges": null, "transition_levels": [{"charges": "+1/0", "above_valence_band_eV": null, "below_conduction_band_eV": null}, {"charges": "0/-1", "above_valence_band_eV": null, "below_conduction_band_eV": null}]}, "structure": {"cell": {"a": 10.598}, "sites": [["Dy", "8a", 0, 0, 0], ["Dy", "24d", 0.2825, 0, 0.25], ["O", "48e", 0.0986, 0.141, 0.6295]], "relaxed_in": "r²SCAN", "starting_structure": "a calculated one from the Materials Project"}, "ground_state": {"method": "r²SCAN", "program": "our DFT code", "energy_above_hull_meV_per_atom": 0, "magnetic_order_without_4f_moments": "none"}, "notes_on_the_results": {"notes": ["Charges from +3 to −1 were calculated, in a supercell of 80 atoms whose images lie 10.6 Å apart. There, at one mean-value k-point, away from Γ, VASP relaxed 42 defect structures with PBEsol, and then, with r²SCAN, the best at each charge that the defect held. A relaxation stops, often at its first step in the second functional, once it is predicted to gain under 4 meV more in the first or 8 meV in the second, and that gain is counted. One that runs out of steps may have up to 50 meV left. The size correction (after Kumagai and Oba) uses a static permittivity of 12.8. Each of two sites of Dy had its own search through the charges. The numbers here are for the site Dy1, on which the defect costs least in r²SCAN, to within 0.05 eV, at a charge of 0.", "VASP then relaxed the perfect cell and four of the defect's structures in HSE06, on the same lattice. The perfect cell's atoms moved by up to 0.01 Å, which gained 0.01 eV, and the defect's structures were given the same moves beforehand. The valence-band top is the perfect cell's highest level, moved by r²SCAN's step from its k-point to the true top, and the gap of 5.5 eV is HSE06's by our DFT code. The 4f electrons of Dy are held in the core, so any band edge, level or trapping that they would bring is left out.", "With r²SCAN, VASP also relaxed the states that are stable or nearly so in a larger supercell, of 160 atoms whose images lie 15.0 Å apart, and corrected them likewise. That changed their energies by +0.02 eV at +1, −0.01 eV at 0 and 0.00 eV at −1. HSE06 wasn't run in that cell, and its energies at those charges are given the same changes.", "As the Fermi level rises through the gap, the defect's charge seems to go from +1 to 0, then −1. (+1/0) isn't settled: at a charge of 0, the study in r²SCAN, with self-interaction taken out, traps its hole, and the hybrid binds it less than that study does, and by under 0.6 eV if at all, starting from a structure from that study. The charge of +1 may not be stable at all, since the state at a charge of 0 may lie lower. (0/−1) isn't settled: at a charge of 0, the study in r²SCAN, with self-interaction taken out, traps its hole, and the hybrid binds it less than that study does, and by under 0.6 eV if at all, starting from a structure from that study. Whatever that state's energy, the charges +1 and −1 cross 0.54 eV above the valence-band top and 4.95 eV below the conduction-band bottom, so the acceptor level is at least that deep.", "Counting from the valence-band top, the study from r²SCAN's energies, in the same gap, has (0/−1) at 0.98 eV. That study's energy at a charge of 0 isn't plain r²SCAN's, whose self-interaction tends to spread a carrier. The trapped hole's energy is taken from its orbital, as calculated in the same structure without that carrier.", "At a charge of −1, it has 6 O at 2.38 Å, where Dy had 6 O at 2.28 Å. At a charge of +1, it has 6 O at 2.24 to 2.42 Å, where Dy had 6 O at 2.28 Å, and lies 0.3 Å off the site, and one O atom has moved 0.8 Å off its site.", "At a charge of +2 the run of a structure that isn't among the stable ones in r²SCAN didn't finish soundly, and is left out.", "The defect's own relaxation in HSE06 gained 0.04 eV at +1 and 0.01 eV at −1. With self-interaction taken out, the study in r²SCAN traps a hole 0.98 eV from the valence-band top, at a charge of 0. Methods can differ by half an eV or more on such a carrier, even on one structure.", "The levels on the other site are only for information, and are from r²SCAN's energies in the first supercell, counted from HSE06's valence-band top. On Dy2 it costs 0.10 eV more in mid-gap, and has (+1/0) unsettled at 0.48 eV; (0/−1) at 1.00 eV.", "These further numbers aren't settled. A state at a charge of 0 isn't counted, since a carrier is bound less than in r²SCAN with its self-interaction taken out. If it is counted, then by HSE06's own states, at +1, 0 and −1, (+1/0) lies 0.48 eV above the valence-band top, and (0/−1) lies 0.60 eV above the valence-band top.", "No starting structure put a second hole into the first one's distortion, so a state with two may lie lower than any here, which would deepen its level or add one.", "HSE06 often makes so wide a gap too narrow, by a few tenths of an eV or, in the widest, by over 2 eV, so levels may lie further from one edge or both than is given, and one just inside the true gap may be missed.", "The remaining notes are on the crystal's structure and ground state.", "Only estimates put some other structures of this formula higher, so one may still be lower. They rest partly on a stored DFT result in VASP's r²SCAN+rVV10, shifted by a fit to the scale of our DFT code's r²SCAN, and partly on a structure that a learned potential relaxed, and DFT didn't."]}, "run_times": {"this_property": ["Our DFT code, r²SCAN single point (40 atoms, 3×3×3 k-mesh): 10 s on 4 vCPUs (AMD EPYC).", "Our DFT code, HSE06 single point with band energies (40 atoms, 2×2×2 k-mesh, bands at 2 k-points): 2.6 min on 16 vCPUs (AMD EPYC).", "Our DFT code, r²SCAN single point with band energies (40 atoms, 32 k-points, bands at 4 k-points): 18 s on 4 vCPUs (AMD EPYC).", "Our DFT code, r²SCAN DFPT Γ-point phonons, permittivity and Born charges with their ground state (40 atoms, 3×3×3 k-mesh): 9.3 min on 16 vCPUs (AMD EPYC).", "pydefect, finite-size charge corrections, 59 runs: 2 to 4 s each on 4 vCPUs, summing to 2.4 min.", "Its runs, timed or not, include those on the perfect crystal, and the semilocal search for the defect's structures."]}}